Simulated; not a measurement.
{"formula": "La7Pd2Ag2", "space_group": "Imm2", "property": "a calculation that gave no result", "of": {"calculation": "a calculation under pressure"}, "method": {"name": "a calculation under pressure, for the crystal as relaxed in r²SCAN", "program": "The DFT code for the ground state"}, "notes": ["The remaining notes are on the crystal's structure and ground state.", "r²SCAN can give a metal moments that are too large, or that the real one lacks, and can choose the wrong order."], "caution": "The crystal's structure or ground state is in some doubt; see the notes after the results.", "structure": {"cell": {"a": 4.032, "b": 16.458, "c": 10.257}, "sites": [["La", "2a", 0, 0, 0], ["La", "4d", 0, 0.1214, 0.3928], ["La", "4d", 0, 0.3087, 0.6009], ["La", "4d", 0, 0.3671, 0.2454], ["Pd", "4d", 0, 0.2382, 0.904], ["Ag", "2a", 0, 0, 0.6455], ["Ag", "2b", 0, 0.5, 0.7415]], "relaxed_in": "r²SCAN", "starting_structure": "a calculated one from the Alexandria database"}, "ground_state": {"method": "r²SCAN", "program": "dft", "energy_above_hull_meV_per_atom": 41, "magnetic_order": "antiferromagnetic"}, "notes_on_the_results": {"notes": ["A strained cell's calculation didn't finish.", "The remaining notes are on the crystal's structure and ground state.", "In its magnetic order, a distortion strains the crystal by up to 1.0% and shifts atoms by up to 0.06 Å, which is averaged out in the structure that is given."]}, "run_times": {"this_calculation": ["r²SCAN relaxation in a fixed cell, with its SCF unconverged, 2 runs (22 atoms, 225 k-points, spin-polarised): 54 to 63 min each on 16 vCPUs (Intel Xeon).", "r²SCAN relaxation in a fixed cell (22 atoms, 225 k-points, spin-polarised, 3 steps): 65 min on 32 vCPUs (Intel Xeon).", "r²SCAN relaxation in a fixed cell, unfinished (22 atoms, 225 k-points, spin-polarised): 5.0 h on 32 vCPUs (Intel Xeon).", "Together these used 226 vCPU-hours."]}}